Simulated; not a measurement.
{"formula": "BaAuBi", "space_group": "I4_1md", "property": "band gap", "method": {"name": "HSE06, without phonons or spin–orbit coupling, but for the values that name the coupling", "program": "dft", "known_error": "In our tests HSE06 closed several narrow gaps, of up to 0.3 eV, and an optical one of 0.75 eV. A zero can also be false where the real crystal has a lower symmetry."}, "values": {"band_gap_eV": 0.0, "band_gap_with_spin_orbit_eV": 0.0}, "structure": {"cell": {"a": 4.807, "c": 16.996}, "sites": [["Ba", "4a", 0, 0, 0], ["Au", "4a", 0, 0, 0.4177], ["Bi", "4a", 0, 0, 0.5838]], "relaxed_in": "r²SCAN+rVV10", "starting_structure": "a calculated one from the Alexandria database"}, "ground_state": {"method": "r²SCAN+rVV10", "program": "dft", "energy_above_hull_meV_per_atom": 64, "band_gap_eV": 0.0, "band_gap_with_spin_orbit_eV": 0.0, "magnetic_order": "none"}, "notes_on_the_results": {"notes": ["The valence and conduction bands overlap, by at least 0.34 eV.", "When HSE06 is made self-consistent with spin–orbit coupling, any gap is still under 0.05 eV.", "The remaining notes are on the crystal's structure and ground state.", "The crystal lies 64 meV per atom above another structure of this formula, in space group P6_3/mmc."]}, "run_times": {"this_property": ["HSE06 single point with band energies (6 atoms, 72 k-points, bands at 10 k-points): 23 s on 16 vCPUs (AMD EPYC).", "HSE06+SOC single point with band energies (6 atoms, 72 k-points, bands at 3 k-points): 6.2 min on 16 vCPUs (Intel Xeon).", "Together these used 1.8 vCPU-hours."]}}